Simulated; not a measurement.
{"formula": "Ba3AlBi3", "space_group": "Cmce", "property": "electric field gradients and quadrupole couplings", "method": {"name": "r²SCAN+rVV10", "program": "dft", "known_error": "In our tests on 74 crystals, 83 quadrupole couplings of various elements lay typically 10% from the measured ones, and within 25% four times in five, though small ones can be far off."}, "notes": ["The gradients are for atoms at rest. Vzz is the tensor's principal value of largest size. A coupling is the size of eQVzz/h, for the isotope's tabulated quadrupole moment Q (Stone, IAEA, INDC(NDS)-0833, 2021, and for Bi arXiv:2503.19488). A site's number counts its element's sites in the structure's order. The gradients are calculated with harder PAW data than usual, which can change the gradients at elements other than Bi by about a tenth.", "Spin–orbit coupling is left out, which can move the gradients at and beside Bi. In our tests it moved some heavy elements' by next to nothing, and Bi's in Bi₂Se₃ by over half.", "The remaining notes are on the crystal's structure and ground state.", "The ground state's band edges weren't searched for again with spin–orbit coupling, so its gap with that may be too wide. The ground state's two gaps alone don't show whether spin–orbit coupling has inverted the bands.", "Without spin–orbit coupling, the gap in r²SCAN+rVV10 of a compound of Pb, Bi or Po can be far wider than the real one, as it is in PbTe and Bi₂Te₃.", "With spin–orbit coupling a gap in r²SCAN+rVV10 is usually too narrow, unless the bands are inverted, so it needn't be nearer the real one than the gap without."], "caution": "Some of these results are doubtful; see the notes after them.", "structure": {"cell": {"a": 21.522, "b": 7.311, "c": 14.352}, "sites": [["Ba", "8f", 0, 0.189, 0.1459], ["Ba", "16g", 0.174, 0.1971, 0.8715], ["Al", "8d", 0.4145, 0, 0], ["Bi", "8f", 0, 0.2072, 0.3957], ["Bi", "16g", 0.1599, 0.2037, 0.6214]], "relaxed_in": "r²SCAN+rVV10", "starting_structure": "a calculated one from the Alexandria database"}, "values": {"sites": {"Ba1": {"Vzz_1e21_V_per_m2": -5.05, "asymmetry": 0.85, "isotope": "137Ba", "quadrupole_coupling_size_MHz": 28.8, "highest_NQR_line_MHz": 16.0}, "Ba2": {"Vzz_1e21_V_per_m2": 4.12, "asymmetry": 0.57, "isotope": "137Ba", "quadrupole_coupling_size_MHz": 23.5, "highest_NQR_line_MHz": 12.4}, "Al": {"Vzz_1e21_V_per_m2": -0.58, "asymmetry": 0.47, "isotope": "27Al", "quadrupole_coupling_size_MHz": 2.06, "highest_NQR_line_MHz": 0.593}, "Bi1": {"Vzz_1e21_V_per_m2": -39.3, "asymmetry": 0.51, "Vzz_axis": "at 89° to its shortest bond (to Al)", "isotope": "209Bi", "quadrupole_coupling_size_MHz": 401, "highest_NQR_line_MHz": 65.4}, "Bi2": {"Vzz_1e21_V_per_m2": 46.0, "asymmetry": 0.26, "Vzz_axis": "towards a neighbouring Al", "isotope": "209Bi", "quadrupole_coupling_size_MHz": 469, "highest_NQR_line_MHz": 77.8}}}, "ground_state": {"method": "r²SCAN+rVV10", "program": "dft", "energy_above_hull_meV_per_atom": 0, "magnetic_order": "none"}, "notes_on_the_results": {"notes": ["By Löwdin's projections, Bi1's p orbital along the axis of Vzz holds 1.41 electrons, and the two across it 1.18 each on average; Bi2's p orbital along the axis of Vzz holds 1.10 electrons, and the two across it 1.39 each on average. These counts move charge from anions to cations, so they compare only between sites with like neighbours, and to about 0.03 electron. In our tests such counts followed large changes of a gradient, but not always those of about 10%.", "Where the asymmetry is near 1, Vzz's sign and axis say little."]}, "run_times": {"this_property": ["r²SCAN+rVV10 single point with electric field gradients (28 atoms, 45 k-points, 800 eV cutoff): 92 s on 16 vCPUs (AMD EPYC).", "r²SCAN+rVV10 single point (28 atoms, 45 k-points): 41 s on 16 vCPUs (AMD EPYC).", "Together these used 35 vCPU-minutes."]}}